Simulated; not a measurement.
{"material": "monolayer PdSe₂ on Re(10-10)", "family": "contacts to monolayer semiconductors", "design": {"channel": "PdSe2", "contact": "Re", "face": "(10-10)"}, "system": "monolayer PdSe₂ on Re(10-10)", "channel": "PdSe₂", "contact": "Re", "contact_structure": "hcp", "contact_face": "(10-10)", "method": "One unstrained sheet on a slab of the contact, relaxed in r²SCAN+rVV10 by our DFT code, with 0.1 eV of Gaussian smearing, from a structure that the learned potential PET-MAD had chosen and relaxed. The free sheet's HSE06 band edges, with spin–orbit shifts from r²SCAN in VASP, are placed by the electrostatic potential at the sheet's innermost atoms. The values are the cells' weighted mean.", "check_against_measurements": {"summary": "Against published spectra of 18 monolayers on clean conductors (such as those of Bruix et al.), hole barriers were 0.20 eV off (root mean square, and 0.64 at worst), and the change from one channel to another 0.13 eV off, while three monolayer transistors' electron barriers (Xing et al. and Liu et al.) were 0.16 to 0.63 eV under the calculated ones. The change from one contact to another is much less sure: in those spectra it was 0.23 eV off, no better than predicting no change (0.20), and in devices, mostly of thicker flakes that were calculated as one sheet, it was 0.34 eV off against 0.42, a gain that rests on one laboratory's series, with only 5 of 14 large calculated changes measured at half their size or more. One more measured contact gave no result, as its relaxation didn't settle. A later comparison, with one spectrum each of MoSSe, WSSe, PtTe₂, phosphorene, arsenene and PbI₂ (such as that of Sakano et al.), was worse: their hole barriers were 0.38 eV off (0.73 for phosphorene), and a change of channel 0.41 eV, against 0.73 for predicting none. Beyond those, only the dichalcogenides of Mo and W, PtSe₂, InSe and GaSe were compared. The other properties, the metallic compounds and most of the other contacts weren't.", "properties": {"electron barrier": {"bar": "missed, with an error of 0.23 eV in a change of contact in spectra, against 0.20 for predicting no change, though it met the bar in devices and, over all the spectra, for a change of channel", "least_change_taken_as_resolved": "0.45 eV"}, "hole barrier": {"bar": "missed, with an error of 0.23 eV in a change of contact in spectra, against 0.20 for predicting no change, though it met the bar in devices and, over all the spectra, for a change of channel", "least_change_taken_as_resolved": "0.45 eV"}}, "failed": {"a barrier's change between two contacts, against spectra": "an error in a change of 0.23 eV, against a bar of 0.40 and 0.20 for predicting no change, though it beat that against devices"}}, "limits": "This is an ideal, clean and static contact to an undoped sheet, unlike a metal that is evaporated straight onto one. The free sheet's edges are moved rigidly, which leaves out the contact's screening of the gap and the mixing of their states. Barriers read from transistors can be far lower. Only pure Fe, Co and Ni have spin, and no charge density wave is looked for. The sheet can shift one thin slab's work function by up to about 0.3 eV.", "caution": "Some of these results are doubtful; see the notes after them.", "definitions": "The electron barrier is the sheet's conduction edge less the Fermi level, and the hole barrier the Fermi level less its valence edge. The spacing is between the two facing planes of atoms. The work of separation parts the two without letting either relax.", "free_sheet": {"structure": "pentagonal", "lattice_A": [5.642, 5.847], "ionisation_energy_eV": 5.971, "electron_affinity_eV": 3.726}, "values": {"electron_barrier_eV": 1.288, "hole_barrier_eV": 0.957, "work_function_of_slab_underside_eV": 4.812, "vacuum_level_change_on_adding_sheet_eV": 0.519, "rigid_work_of_separation_J_per_m2": 5.071, "spacing_between_outer_planes_A": 1.629}, "cells": [{"contact_thickness": "8 planes", "contact_strains": [0.0251, -0.0152], "area_A2": 98.95, "weight": 0.5, "values": {"electron_barrier_eV": 1.286, "hole_barrier_eV": 0.959, "work_function_of_slab_underside_eV": 4.818, "vacuum_level_change_on_adding_sheet_eV": 0.517, "rigid_work_of_separation_J_per_m2": 5.104, "spacing_between_outer_planes_A": 1.629}, "largest_force_eV_per_A": 0.026, "structure_from_learned_potential": {"cell_A": [[5.642, 0.0, 0.0], [0.0, 17.54, 0.0], [0.0, 0.0, 26.17]], "symbols": ["Se", "Se", "Pd", "Pd", "Se", "Se", "Se", "Se", "Pd", "Pd", "Se", "Se", "Se", "Se", "Pd", "Pd", "Se", "Se", "Re", "Re", "Re", "Re", "Re", "Re", "Re", "Re", "Re", "Re", "Re", "Re", "Re", "Re", "Re", "Re", "Re", "Re", "Re", "Re", "Re", "Re", "Re", "Re", "Re", "Re", "Re", "Re", "Re", "Re", "Re", "Re", "Re", "Re", "Re", "Re", "Re", "Re", "Re", "Re", "Re", "Re", "Re", "Re", "Re", "Re", "Re", "Re", "Re", "Re", "Re", "Re", "Re", "Re", "Re", "Re", "Re", "Re", "Re", "Re", "Re", "Re", "Re", "Re"], "positions_A": [[4.59, 0.75, 18.477], [4.615, 3.662, 18.446], [5.661, 2.195, 16.514], [9.764, 5.453, 16.882], [7.121, 5.576, 16.399], [8.305, 2.2, 16.17], [5.367, 5.721, 19.144], [6.894, 9.913, 18.694], [6.934, 8.114, 16.926], [11.313, 10.889, 16.409], [8.626, 10.974, 16.13], [9.864, 7.853, 16.495], [6.154, 12.165, 18.514], [5.326, 16.223, 19.17], [7.001, 13.907, 16.922], [9.773, 16.504, 16.896], [7.117, 16.401, 16.404], [9.835, 14.11, 16.486], [2.781, 13.092, 14.71], [2.768, 8.835, 14.721], [2.869, 4.342, 14.719], [2.87, 0.051, 14.717], [0.04, 13.126, 14.728], [0.034, 8.79, 14.686], [-0.012, 4.391, 14.761], [-0.021, 0.001, 14.755], [4.307, 10.964, 13.972], [4.224, 6.589, 14.01], [4.286, 2.196, 14.001], [4.228, 15.338, 14.005], [1.378, 10.966, 13.965], [1.417, 6.58, 13.982], [1.327, 2.194, 13.991], [1.414, 15.345, 13.989], [4.231, 13.155, 12.414], [4.231, 8.77, 12.414], [4.231, 4.385, 12.414], [4.231, 0.0, 12.414], [1.41, 13.155, 12.414], [1.41, 8.77, 12.414], [1.41, 4.385, 12.414], [1.41, 0.0, 12.414], [5.642, 10.962, 11.655], [5.642, 6.577, 11.655], [5.642, 2.192, 11.655], [5.642, 15.347, 11.655], [2.821, 10.962, 11.655], [2.821, 6.577, 11.655], [2.821, 2.192, 11.655], [2.821, 15.347, 11.655], [5.642, 13.155, 10.009], [5.642, 8.77, 10.009], [5.642, 4.385, 10.009], [5.642, 0.0, 10.009], [2.821, 13.155, 10.009], [2.821, 8.77, 10.009], [2.821, 4.385, 10.009], [2.821, 0.0, 10.009], [1.41, 10.962, 9.211], [1.41, 6.577, 9.211], [1.41, 2.192, 9.211], [1.41, 15.347, 9.211], [4.231, 10.962, 9.211], [4.231, 6.577, 9.211], [4.231, 2.192, 9.211], [4.231, 15.347, 9.211], [1.41, 13.155, 7.624], [1.41, 8.77, 7.624], [1.41, 4.385, 7.624], [1.41, 0.0, 7.624], [4.231, 13.155, 7.624], [4.231, 8.77, 7.624], [4.231, 4.385, 7.624], [4.231, 0.0, 7.624], [2.821, 10.962, 7.0], [2.821, 6.577, 7.0], [2.821, 2.192, 7.0], [2.821, 15.347, 7.0], [5.642, 10.962, 7.0], [5.642, 6.577, 7.0], [5.642, 2.192, 7.0], [5.642, 15.347, 7.0]]}, "structure_after_dft": {"cell_A": [[5.642, 0.0, 0.0], [0.0, 17.54, 0.0], [0.0, 0.0, 26.17]], "symbols": ["Se", "Se", "Pd", "Pd", "Se", "Se", "Se", "Se", "Pd", "Pd", "Se", "Se", "Se", "Se", "Pd", "Pd", "Se", "Se", "Re", "Re", "Re", "Re", "Re", "Re", "Re", "Re", "Re", "Re", "Re", "Re", "Re", "Re", "Re", "Re", "Re", "Re", "Re", "Re", "Re", "Re", "Re", "Re", "Re", "Re", "Re", "Re", "Re", "Re", "Re", "Re", "Re", "Re", "Re", "Re", "Re", "Re", "Re", "Re", "Re", "Re", "Re", "Re", "Re", "Re", "Re", "Re", "Re", "Re", "Re", "Re", "Re", "Re", "Re", "Re", "Re", "Re", "Re", "Re", "Re", "Re", "Re", "Re"], "positions_A": [[5.114, 0.579, 18.619], [4.393, 3.597, 18.284], [5.599, 2.147, 16.456], [9.804, 5.524, 16.81], [7.091, 5.555, 16.381], [8.245, 2.179, 16.189], [5.083, 5.599, 19.192], [7.002, 10.025, 18.57], [6.942, 8.073, 16.924], [11.415, 10.885, 16.394], [8.748, 10.992, 16.169], [9.845, 7.936, 16.572], [6.104, 12.249, 18.462], [5.274, 15.846, 19.112], [6.985, 14.025, 16.942], [9.896, 16.572, 16.876], [7.161, 16.458, 16.365], [9.8, 14.157, 16.437], [2.763, 13.08, 14.717], [2.771, 8.853, 14.735], [2.86, 4.319, 14.714], [2.885, 0.083, 14.697], [0.049, 13.12, 14.738], [0.027, 8.777, 14.694], [-0.039, 4.376, 14.76], [-0.02, 0.018, 14.733], [4.336, 10.966, 13.973], [4.221, 6.566, 13.989], [4.245, 2.211, 13.984], [4.238, 15.349, 13.981], [1.414, 10.946, 13.944], [1.412, 6.592, 13.963], [1.33, 2.192, 13.975], [1.42, 15.341, 13.964], [4.231, 13.155, 12.404], [4.231, 8.77, 12.404], [4.231, 4.385, 12.404], [4.231, 0.0, 12.404], [1.41, 13.155, 12.404], [1.41, 8.77, 12.404], [1.41, 4.385, 12.404], [1.41, 0.0, 12.404], [5.642, 10.962, 11.641], [5.642, 6.577, 11.641], [5.642, 2.192, 11.641], [5.642, 15.347, 11.641], [2.821, 10.962, 11.641], [2.821, 6.577, 11.641], [2.821, 2.192, 11.641], [2.821, 15.347, 11.641], [5.642, 13.155, 10.008], [5.642, 8.77, 10.008], [5.642, 4.385, 10.008], [5.642, 0.0, 10.008], [2.821, 13.155, 10.008], [2.821, 8.77, 10.008], [2.821, 4.385, 10.008], [2.821, 0.0, 10.008], [1.41, 10.962, 9.255], [1.41, 6.577, 9.255], [1.41, 2.192, 9.255], [1.41, 15.347, 9.255], [4.231, 10.962, 9.255], [4.231, 6.577, 9.255], [4.231, 2.192, 9.255], [4.231, 15.347, 9.255], [1.41, 13.155, 7.653], [1.41, 8.77, 7.653], [1.41, 4.385, 7.653], [1.41, 0.0, 7.653], [4.231, 13.155, 7.653], [4.231, 8.77, 7.653], [4.231, 4.385, 7.653], [4.231, 0.0, 7.653], [2.821, 10.962, 7.007], [2.821, 6.577, 7.007], [2.821, 2.192, 7.007], [2.821, 15.347, 7.007], [5.642, 10.962, 7.007], [5.642, 6.577, 7.007], [5.642, 2.192, 7.007], [5.642, 15.347, 7.007]]}}, {"contact_thickness": "10 planes", "contact_strains": [0.0251, -0.0152], "area_A2": 98.95, "weight": 0.5, "values": {"electron_barrier_eV": 1.29, "hole_barrier_eV": 0.955, "work_function_of_slab_underside_eV": 4.807, "vacuum_level_change_on_adding_sheet_eV": 0.521, "rigid_work_of_separation_J_per_m2": 5.038, "spacing_between_outer_planes_A": 1.63}, "largest_force_eV_per_A": 0.023, "structure_from_learned_potential": {"cell_A": [[5.642, 0.0, 0.0], [0.0, 17.54, 0.0], [0.0, 0.0, 28.549]], "symbols": ["Se", "Se", "Pd", "Pd", "Se", "Se", "Se", "Se", "Pd", "Pd", "Se", "Se", "Se", "Se", "Pd", "Pd", "Se", "Se", "Re", "Re", "Re", "Re", "Re", "Re", "Re", "Re", "Re", "Re", "Re", "Re", "Re", "Re", "Re", "Re", "Re", "Re", "Re", "Re", "Re", "Re", "Re", "Re", "Re", "Re", "Re", "Re", "Re", "Re", "Re", "Re", "Re", "Re", "Re", "Re", "Re", "Re", "Re", "Re", "Re", "Re", "Re", "Re", "Re", "Re", "Re", "Re", "Re", "Re", "Re", "Re", "Re", "Re", "Re", "Re", "Re", "Re", "Re", "Re", "Re", "Re", "Re", "Re", "Re", "Re", "Re", "Re", "Re", "Re", "Re", "Re", "Re", "Re", "Re", "Re", "Re", "Re", "Re", "Re"], "positions_A": [[4.599, 0.746, 20.864], [4.608, 3.658, 20.826], [5.661, 2.195, 18.899], [9.76, 5.455, 19.268], [7.12, 5.579, 18.786], [8.304, 2.198, 18.554], [5.359, 5.714, 21.533], [6.888, 9.913, 21.088], [6.933, 8.119, 19.318], [11.318, 10.888, 18.797], [8.628, 10.976, 18.515], [9.863, 7.855, 18.884], [6.157, 12.167, 20.903], [5.332, 16.214, 21.549], [7.01, 13.907, 19.315], [9.776, 16.502, 19.281], [7.118, 16.402, 18.79], [9.835, 14.108, 18.872], [2.782, 13.091, 17.096], [2.769, 8.836, 17.109], [2.867, 4.341, 17.106], [2.869, 0.053, 17.103], [0.044, 13.127, 17.118], [0.034, 8.787, 17.075], [-0.012, 4.393, 17.149], [-0.022, 0.001, 17.141], [4.314, 10.964, 16.36], [4.222, 6.589, 16.396], [4.288, 2.197, 16.389], [4.228, 15.337, 16.392], [1.375, 10.964, 16.353], [1.417, 6.579, 16.367], [1.321, 2.195, 16.378], [1.414, 15.346, 16.374], [4.231, 13.155, 14.804], [4.231, 8.77, 14.804], [4.231, 4.385, 14.804], [4.231, 0.0, 14.804], [1.41, 13.155, 14.804], [1.41, 8.77, 14.804], [1.41, 4.385, 14.804], [1.41, 0.0, 14.804], [5.642, 10.962, 14.029], [5.642, 6.577, 14.029], [5.642, 2.192, 14.029], [5.642, 15.347, 14.029], [2.821, 10.962, 14.029], [2.821, 6.577, 14.029], [2.821, 2.192, 14.029], [2.821, 15.347, 14.029], [5.642, 13.155, 12.402], [5.642, 8.77, 12.402], [5.642, 4.385, 12.402], [5.642, 0.0, 12.402], [2.821, 13.155, 12.402], [2.821, 8.77, 12.402], [2.821, 4.385, 12.402], [2.821, 0.0, 12.402], [1.41, 10.962, 11.643], [1.41, 6.577, 11.643], [1.41, 2.192, 11.643], [1.41, 15.347, 11.643], [4.231, 10.962, 11.643], [4.231, 6.577, 11.643], [4.231, 2.192, 11.643], [4.231, 15.347, 11.643], [1.41, 13.155, 10.015], [1.41, 8.77, 10.015], [1.41, 4.385, 10.015], [1.41, 0.0, 10.015], [4.231, 13.155, 10.015], [4.231, 8.77, 10.015], [4.231, 4.385, 10.015], [4.231, 0.0, 10.015], [2.821, 10.962, 9.212], [2.821, 6.577, 9.212], [2.821, 2.192, 9.212], [2.821, 15.347, 9.212], [5.642, 10.962, 9.212], [5.642, 6.577, 9.212], [5.642, 2.192, 9.212], [5.642, 15.347, 9.212], [2.821, 13.155, 7.626], [2.821, 8.77, 7.626], [2.821, 4.385, 7.626], [2.821, 0.0, 7.626], [5.642, 13.155, 7.626], [5.642, 8.77, 7.626], [5.642, 4.385, 7.626], [5.642, 0.0, 7.626], [4.231, 10.962, 7.0], [4.231, 6.577, 7.0], [4.231, 2.192, 7.0], [4.231, 15.347, 7.0], [1.41, 10.962, 7.0], [1.41, 6.577, 7.0], [1.41, 2.192, 7.0], [1.41, 15.347, 7.0]]}, "structure_after_dft": {"cell_A": [[5.642, 0.0, 0.0], [0.0, 17.54, 0.0], [0.0, 0.0, 28.549]], "symbols": ["Se", "Se", "Pd", "Pd", "Se", "Se", "Se", "Se", "Pd", "Pd", "Se", "Se", "Se", "Se", "Pd", "Pd", "Se", "Se", "Re", "Re", "Re", "Re", "Re", "Re", "Re", "Re", "Re", "Re", "Re", "Re", "Re", "Re", "Re", "Re", "Re", "Re", "Re", "Re", "Re", "Re", "Re", "Re", "Re", "Re", "Re", "Re", "Re", "Re", "Re", "Re", "Re", "Re", "Re", "Re", "Re", "Re", "Re", "Re", "Re", "Re", "Re", "Re", "Re", "Re", "Re", "Re", "Re", "Re", "Re", "Re", "Re", "Re", "Re", "Re", "Re", "Re", "Re", "Re", "Re", "Re", "Re", "Re", "Re", "Re", "Re", "Re", "Re", "Re", "Re", "Re", "Re", "Re", "Re", "Re", "Re", "Re", "Re", "Re"], "positions_A": [[5.123, 0.58, 20.994], [4.407, 3.605, 20.653], [5.606, 2.14, 18.836], [9.803, 5.538, 19.188], [7.097, 5.558, 18.759], [8.267, 2.176, 18.563], [5.09, 5.608, 21.563], [6.986, 10.014, 20.96], [6.943, 8.073, 19.305], [11.411, 10.893, 18.77], [8.719, 10.992, 18.538], [9.842, 7.952, 18.965], [6.083, 12.234, 20.847], [5.286, 15.846, 21.487], [6.978, 14.013, 19.332], [9.893, 16.57, 19.259], [7.165, 16.447, 18.741], [9.793, 14.154, 18.818], [2.764, 13.082, 17.092], [2.776, 8.849, 17.11], [2.859, 4.318, 17.092], [2.882, 0.08, 17.074], [0.05, 13.122, 17.115], [0.028, 8.775, 17.072], [-0.036, 4.376, 17.14], [-0.02, 0.013, 17.112], [4.332, 10.968, 16.343], [4.222, 6.56, 16.37], [4.253, 2.211, 16.374], [4.236, 15.35, 16.362], [1.407, 10.941, 16.334], [1.414, 6.592, 16.346], [1.335, 2.191, 16.34], [1.418, 15.342, 16.345], [4.231, 13.155, 14.784], [4.231, 8.77, 14.784], [4.231, 4.385, 14.784], [4.231, 0.0, 14.784], [1.41, 13.155, 14.784], [1.41, 8.77, 14.784], [1.41, 4.385, 14.784], [1.41, 0.0, 14.784], [5.642, 10.962, 14.016], [5.642, 6.577, 14.016], [5.642, 2.192, 14.016], [5.642, 15.347, 14.016], [2.821, 10.962, 14.016], [2.821, 6.577, 14.016], [2.821, 2.192, 14.016], [2.821, 15.347, 14.016], [5.642, 13.155, 12.405], [5.642, 8.77, 12.405], [5.642, 4.385, 12.405], [5.642, 0.0, 12.405], [2.821, 13.155, 12.405], [2.821, 8.77, 12.405], [2.821, 4.385, 12.405], [2.821, 0.0, 12.405], [1.41, 10.962, 11.643], [1.41, 6.577, 11.643], [1.41, 2.192, 11.643], [1.41, 15.347, 11.643], [4.231, 10.962, 11.643], [4.231, 6.577, 11.643], [4.231, 2.192, 11.643], [4.231, 15.347, 11.643], [1.41, 13.155, 10.02], [1.41, 8.77, 10.02], [1.41, 4.385, 10.02], [1.41, 0.0, 10.02], [4.231, 13.155, 10.02], [4.231, 8.77, 10.02], [4.231, 4.385, 10.02], [4.231, 0.0, 10.02], [2.821, 10.962, 9.263], [2.821, 6.577, 9.263], [2.821, 2.192, 9.263], [2.821, 15.347, 9.263], [5.642, 10.962, 9.263], [5.642, 6.577, 9.263], [5.642, 2.192, 9.263], [5.642, 15.347, 9.263], [2.821, 13.155, 7.669], [2.821, 8.77, 7.669], [2.821, 4.385, 7.669], [2.821, 0.0, 7.669], [5.642, 13.155, 7.669], [5.642, 8.77, 7.669], [5.642, 4.385, 7.669], [5.642, 0.0, 7.669], [4.231, 10.962, 7.012], [4.231, 6.577, 7.012], [4.231, 2.192, 7.012], [4.231, 15.347, 7.012], [1.41, 10.962, 7.012], [1.41, 6.577, 7.012], [1.41, 2.192, 7.012], [1.41, 15.347, 7.012]]}}], "notes_on_the_results": {"notes": ["a bond in the sheet has changed by over 10%, so the barriers only say where the free sheet's edges would lie"]}, "run_times": ["starting structure from the learned potential PET-MAD, 2 runs (82 to 98 atoms): 159 to 172 s each on 16 vCPUs (AMD EPYC).", "r²SCAN+rVV10 relaxation in our DFT code (82 atoms): 1,734 s on 16 vCPUs (AMD EPYC).", "r²SCAN+rVV10 single point in our DFT code, 2 runs (82 to 98 atoms): 106 to 294 s each on 60 vCPUs (AMD EPYC).", "r²SCAN+rVV10 single points on the whole and its two parts in our DFT code (82 atoms): 429 s on 16 vCPUs (AMD EPYC).", "r²SCAN+rVV10 relaxation in our DFT code (98 atoms): 721 s on 60 vCPUs (AMD EPYC).", "r²SCAN+rVV10 single points on the whole and its two parts in our DFT code (98 atoms): 207 s on 60 vCPUs (AMD EPYC)."]}